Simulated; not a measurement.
{"formula": "Ni4Cu3In", "space_group": "Pmma", "property": "magnetic ground state among collinear orders", "method": {"name": "r²SCAN", "program": "dft", "known_error": "On metals of V to Ni other than oxides and halides in our tests, it told rightly whether a magnet has a net moment or is an antiferromagnet in 82 of 96, made strong magnets' net moments 14% too large on average, and gave moments to 13 of 22 that have no magnetic order. Its competing phases and elements may have used any of our builds. Put on one zero, their energies agreed within 0.13 meV per atom in nine of ten, but about one magnetic run in fifty ended in another state."}, "notes": ["The moments are spins alone, and a site's is that within a sphere whose radius is about 0.4 of its atom's shortest bond.", "A label such as Ni1 counts that element's sites, in the structure's order."], "caution": "Some of these results are doubtful; see the notes after them.", "values": {"magnetic_order": "ferromagnetic", "kind_of_order_is_decided_in_this_method": false, "net_moment_μB_per_formula_unit": 0.27, "magnetisation_T": 0.033, "site_moments_μB": {"Ni1": 0.08, "Ni2": 0.08}, "spin_polarisation_at_fermi_level_percent": -23, "list_of_orders": [{"order": "parallel spins", "energy_meV_per_magnetic_atom": 0}, {"order": "no moments", "energy_meV_per_magnetic_atom": 1.1}]}, "structure": {"cell": {"a": 8.264, "b": 5.349, "c": 4.316}, "sites": [["Ni", "4g", 0, 0.2332, 0], ["Ni", "4k", 0.25, 0.2313, 0.355], ["Cu", "2c", 0, 0, 0.5], ["Cu", "2e", 0.25, 0, 0.8558], ["Cu", "2f", 0.25, 0.5, 0.8952], ["In", "2d", 0, 0.5, 0.5]], "relaxed_in": "r²SCAN", "starting_structure": "a calculated one from the Alexandria database"}, "ground_state": {"method": "r²SCAN", "program": "dft", "energy_above_hull_meV_per_atom": 83}, "notes_on_the_results": {"notes": ["By their coarse meshes of k-points, the list's energies can be several meV off.", "The polarisation is averaged over about 0.1 eV, and is negative since it favours the minority spin.", "The magnetic order is undecided, since the lowest states are too close to rank with confidence. The values are for one of them. DFT often gives a metal weak moments that the real one lacks, so this one's may not be real.", "This is the lowest state found from seven collinear starts. The list's distances and energies, per Ni, are from rougher runs with fewer k-points, on the structure relaxed from parallel spins. With the full k-points, and relaxed only where that promised a gain, the best other state lies 0.5 meV per Ni higher."]}}